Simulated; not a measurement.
{"formula": "CuBS2", "space_group": "I-42d", "property": "band gap under pressure", "method": {"name": "r²SCAN, from cells of slightly less and more volume with the shape and atoms relaxed, at 0 K", "program": "dft", "known_error": "In our tests of r²SCAN on nine mostly stiff crystals without moments, the gap's dE/d ln V was on average 1.0 eV from the measured one and its dE/dP 7 meV per GPa, though a soft crystal's error per GPa can be many times that."}, "notes": ["The remaining notes are on the crystal's structure and ground state.", "r²SCAN puts Cu's and Ag's filled d levels too high, so such a compound's gap is typically 0.6 to 1.1 eV too narrow, and can close."], "structure": {"cell": {"a": 4.988, "c": 9.041}, "sites": [["Cu", "4a", 0, 0, 0], ["B", "4b", 0, 0, 0.5], ["S", "8d", 0.303, 0.25, 0.125]], "relaxed_in": "r²SCAN", "starting_structure": "a calculated one from the Materials Project"}, "values": {"gap_slope_with_pressure_meV_per_GPa": -13.1, "gap_slope_with_log_volume_eV": 1.62, "least_direct_gap_slope_with_log_volume_eV": 1.62, "hydrostatic_bulk_modulus_GPa": 123}, "ground_state": {"method": "r²SCAN", "program": "dft", "energy_above_hull_meV_per_atom": 0, "band_gap_eV": 1.95, "magnetic_order": "none"}, "notes_on_the_results": {"notes": ["With 2% less and more volume (steps of 0.02 in ln V), and the shape and atoms relaxed, the pressure changes by +2.57 and −2.35 GPa, which is a bulk modulus of 123 GPa. Each 1% of volume changes a by 0.33% and c by 0.33%.", "The r²SCAN gap changes by −33 meV when squeezed and by +32 meV when stretched, so dE/d ln V is 1.62 eV and dE/dP is −13.1 meV per GPa.", "The gap stays direct, so the least direct gap has nearly the same slope."]}, "run_times": {"this_property": ["r²SCAN relaxation in a fixed cell, 5 runs (8 atoms, 400 k-points): from 12 s (1 step) to 35 s (3 steps) on 4 vCPUs (AMD EPYC), summing to 1.7 min.", "r²SCAN single point with band energies, 3 runs (8 atoms, 75 k-points): from 4 s (bands at 28 k-points) to 5 s (bands at 39 k-points) on 4 vCPUs (AMD EPYC), summing to 14 s.", "Together these used 7.7 vCPU-minutes."]}}